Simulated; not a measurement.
{"material": "amorphous SiO₂/largely crystalline HfO₂ with an oxide layer of Pa, at 3.6×10¹⁴ cations/cm²", "family": "thinner and thicker dipole layers between amorphous silica and largely crystalline hafnia", "design": {"dopant": "Pa", "codopant": null, "share": 50, "cations": 4}, "added_cations_1e14_per_cm2": {"Pa": 3.63}, "method": "Learned potentials made this structure. NEP89 quenched the two films, and PET-MAD relaxed them, and then, with every mass set to 25 u, melted the middle of the stack at 5000 K, held it at 3200 K for 4.5 ps, cooled it to 1400 K in 9 ps and then to 100 K, and relaxed it. r²SCAN at 500 eV (PAW, Γ point, dipole correction) then relaxed it for up to 12 steps, towards 0.12 eV/Å. Atoms tagged 0 stayed where the potentials put them, and those tagged 2 moved as one body. The undoped stacks' and crystalline oxides' values were calculated beforehand in the DFT code, with the same PAW files. A threshold shift is the vacuum step of a blank, which is the same stack with a layer of HfO₂, less this stack's. The blank's layer has as many cations as this one. What HSE06 adds to the blank is taken from a blank with eight. No cell was tested for whether bonds still join the silica to the hafnia.", "check_against_measurements": "At this dose the method failed its check. With La, Al and Y, mean shifts from the blank were 0.165 V off, where predicting no shift gives 0.166, though the three came out in the measured order. From the stack with no layer, which wasn't the check's zero, they were 0.05 V off. The measured values were interpolated or scaled from other doses, and the other elements and quantities are unchecked at this one. No measured shift was compared for Pa.", "limits": "There is no silicon channel, gate metal or fixed charge, and the layer was put at the interface by hand. The potentials have no explicit long-range electrostatics. PET-MAD's energies favour large dipoles more than r²SCAN's do, so it probably exaggerates differences between layers. The slab's free faces can set its gap. The melt's height is fixed by an assumed volume for each oxide, which the added thickness mostly repeats.", "note": "This is one small glass. Its step scatters from glass to glass by 0.6 to 1.2 V, depending on the layer, so only the mean of many is a prediction. A state's shares are as the DFT code divides it among the atoms, and another division would give other shares.", "zero_of_the_shifts": "The blank only adds HfO₂ to HfO₂, which should shift nothing, yet its vacuum step lies 0.21 ± 0.05 V from that of the stack with no layer, for an unknown cause. So the zero of these shifts is unsure by about that much, and those from the blank were mostly more negative than the measured ones.", "threshold_shift_of_all_cells_V": {"mean": -0.233, "standard_error": 0.067, "cells": 126, "mean_from_the_stack_with_no_layer": -0.027}, "r2SCAN": {"vacuum_step_hafnia_less_silica_eV": -0.255, "slab_gap_eV": 3.024, "highest_filled_state_shares": {"Si": 0.0, "O": 0.95, "Hf": 0.05, "Pa": 0.01}, "lowest_empty_state_shares": {"Si": 0.0, "O": 0.1, "Hf": 0.0, "Pa": 0.89}, "threshold_shift_V": -0.244, "largest_force_left_eV_per_angstrom": 0.091, "dopants": {"Pa": {"effective_coordination_number": 6.17, "oxygen_bond_angstrom": 2.225, "share_of_its_oxygens_on_Si": 0.36, "share_of_its_oxygens_on_Hf": 0.68}}, "Si_O_Si_bridges": 42, "oxygens_on_one_Si": 12, "O_O_bonds": 0}, "structure_from_the_learned_potentials": {"cell_angstrom": [10.5, 10.5, 29.0], "elements": "Si O O Si Si Si Si O O Si Si O Si O O O O O O Si O O Si O O O O Si O Si O Si O O O O O O Si O O O Si O Si O Si Si O Si O Si Si O O Si O O O O O O O Si O Si O O O O O O O O O O Hf O O O O O O Hf Hf O Hf Hf Hf Hf O Hf O O Hf Hf Hf O O O O O O Hf Hf O O O O O O O Hf O O Hf O O O O O Hf O Hf O O O O O O O Hf O Hf O Hf Hf O O O Hf O Hf Hf O O Pa O O Pa Pa O O O Pa O O O", "tags": "11100111110010101000110110011010100010101011100001110010100110110111010111121121121111111211121121112122112111212211122121112212122112112111221111111111111111", "positions_angstrom": [[1.78, 2.812, 11.778], [4.574, 4.912, 10.65], [3.362, 7.578, 16.037], [3.596, 3.694, 6.74], [5.059, 10.08, 8.56], [7.861, 4.548, 12.217], [0.495, 8.187, 11.315], [0.696, 1.625, 11.56], [0.868, 4.178, 11.619], [3.44, 8.878, 10.994], [6.963, 6.134, 8.327], [6.933, 4.547, 8.618], [10.229, 0.355, 11.426], [4.485, 0.013, 5.35], [6.625, 4.342, 18.828], [4.47, 0.942, 7.864], [3.466, 9.826, 12.31], [0.477, 1.61, 8.007], [4.698, 9.013, 7.412], [1.615, 8.083, 7.199], [10.174, 2.22, 14.94], [10.274, 5.751, 9.483], [4.222, 6.594, 6.693], [2.277, 2.763, 13.297], [7.974, 3.636, 10.89], [10.227, 4.294, 7.349], [6.672, 10.283, 8.726], [8.114, 9.52, 12.949], [4.726, 1.306, 13.834], [5.058, 1.201, 6.347], [10.137, 9.197, 16.389], [3.952, 9.093, 5.948], [10.007, 0.103, 9.841], [4.401, 7.62, 5.412], [2.312, 8.982, 5.99], [0.42, 6.954, 7.126], [4.204, 7.477, 11.254], [8.428, 6.353, 7.625], [4.273, 3.494, 9.895], [5.656, 6.439, 7.435], [1.917, 8.486, 10.531], [4.059, 3.789, 8.288], [3.776, 0.005, 13.732], [3.113, 2.738, 10.789], [7.154, 3.232, 9.538], [4.502, 2.638, 5.896], [7.608, 0.792, 7.828], [0.862, 3.185, 7.824], [8.03, 2.126, 8.699], [8.096, 7.45, 10.889], [5.092, 6.611, 14.439], [1.005, 4.996, 10.232], [9.959, 5.845, 7.865], [2.048, 3.235, 6.724], [9.569, 8.04, 10.473], [10.395, 0.1, 8.261], [7.095, 7.045, 9.679], [1.39, 3.783, 9.251], [3.802, 5.15, 6.092], [4.265, 9.718, 9.892], [7.041, 9.862, 14.103], [8.996, 0.065, 7.398], [0.46, 9.589, 12.135], [3.564, 5.988, 11.337], [0.916, 9.347, 8.0], [8.837, 3.053, 14.622], [5.686, 2.663, 9.956], [7.4, 8.596, 11.802], [6.688, 1.162, 6.512], [2.271, 5.961, 10.345], [2.917, 7.122, 7.608], [8.286, 6.102, 11.853], [1.581, 1.066, 19.478], [1.396, 3.954, 19.004], [7.613, 6.489, 14.789], [6.843, 0.425, 23.65], [6.25, 4.851, 14.96], [6.737, 8.529, 19.704], [8.773, 6.202, 22.01], [1.36, 7.324, 14.587], [4.51, 9.467, 14.764], [10.037, 4.161, 21.269], [0.409, 6.884, 12.263], [5.903, 10.138, 18.761], [0.812, 5.191, 17.358], [5.668, 5.754, 16.834], [4.408, 4.116, 17.396], [7.702, 3.057, 17.769], [0.311, 2.565, 20.182], [5.37, 6.002, 22.52], [9.325, 7.724, 19.938], [5.713, 2.413, 20.582], [4.266, 4.324, 15.195], [3.683, 9.593, 22.478], [2.985, 1.026, 17.973], [10.404, 6.05, 20.692], [7.709, 7.78, 21.304], [4.199, 5.615, 19.048], [7.673, 7.168, 17.565], [9.05, 4.168, 13.359], [6.755, 5.003, 23.494], [4.806, 0.564, 17.123], [0.475, 7.702, 21.774], [5.603, 10.044, 22.46], [3.208, 7.316, 18.18], [6.801, 9.579, 16.821], [7.517, 2.868, 21.561], [6.404, 6.225, 20.793], [7.55, 2.188, 14.166], [3.029, 2.668, 16.733], [2.095, 2.665, 21.395], [9.83, 5.644, 18.728], [2.847, 0.736, 21.223], [6.168, 8.072, 22.63], [9.174, 8.532, 13.725], [6.217, 6.465, 18.782], [2.804, 5.447, 17.088], [6.488, 0.457, 20.843], [4.729, 4.288, 21.497], [9.962, 6.385, 16.227], [3.616, 6.733, 23.022], [3.035, 4.277, 20.432], [1.153, 7.218, 17.932], [9.526, 7.708, 17.864], [8.652, 9.459, 21.921], [9.996, 0.993, 21.365], [3.28, 8.02, 20.018], [9.008, 2.589, 23.6], [9.719, 9.822, 18.805], [1.944, 5.828, 20.988], [4.563, 1.479, 22.047], [9.836, 0.596, 17.3], [4.1, 2.882, 19.168], [8.285, 1.117, 22.481], [1.199, 0.986, 16.7], [10.272, 9.491, 20.775], [8.409, 4.244, 22.695], [8.11, 1.285, 16.602], [4.123, 0.248, 19.64], [6.638, 1.658, 18.808], [2.566, 7.86, 21.778], [1.562, 9.792, 21.526], [1.69, 2.477, 15.133], [3.074, 5.878, 14.8], [2.344, 0.345, 14.474], [8.343, 3.986, 15.892], [6.196, 1.012, 15.381], [6.486, 4.484, 13.015], [6.026, 3.093, 16.429], [1.752, 9.05, 15.753], [9.757, 6.558, 14.112], [3.113, 5.672, 12.843], [9.562, 2.356, 18.52], [2.583, 9.49, 17.607], [6.004, 7.992, 15.719], [5.075, 8.097, 17.943], [8.798, 0.334, 12.232], [1.236, 4.477, 15.384]]}, "structure_after_r2SCAN": {"cell_angstrom": [10.5, 10.5, 29.0], "elements": "Si O O Si Si Si Si O O Si Si O Si O O O O O O Si O O Si O O O O Si O Si O Si O O O O O O Si O O O Si O Si O Si Si O Si O Si Si O O Si O O O O O O O Si O Si O O O O O O O O O O Hf O O O O O O Hf Hf O Hf Hf Hf Hf O Hf O O Hf Hf Hf O O O O O O Hf Hf O O O O O O O Hf O O Hf O O O O O Hf O Hf O O O O O O O Hf O Hf O Hf Hf O O O Hf O Hf Hf O O Pa O O Pa Pa O O O Pa O O O", "tags": "11100111110010101000110110011010100010101011100001110010100110110111010111121121121111111211121121112122112111212211122121112212122112112111221111111111111111", "positions_angstrom": [[1.823, 2.862, 11.748], [4.61, 4.93, 10.619], [3.5, 7.731, 15.953], [3.596, 3.694, 6.74], [5.059, 10.08, 8.56], [7.94, 4.61, 12.148], [0.539, 8.235, 11.305], [0.726, 1.681, 11.552], [0.913, 4.228, 11.604], [3.482, 8.9, 10.992], [6.963, 6.134, 8.327], [6.933, 4.547, 8.618], [10.268, 0.408, 11.413], [4.485, 0.013, 5.35], [6.779, 4.523, 18.737], [4.47, 0.942, 7.864], [3.542, 9.81, 12.333], [0.477, 1.61, 8.007], [4.698, 9.013, 7.412], [1.615, 8.083, 7.199], [10.28, 2.312, 14.867], [10.284, 5.765, 9.478], [4.222, 6.594, 6.693], [2.366, 2.851, 13.249], [8.044, 3.667, 10.848], [10.227, 4.294, 7.349], [6.672, 10.283, 8.726], [8.16, 9.547, 12.909], [4.882, 1.383, 13.731], [5.058, 1.201, 6.347], [10.276, 9.364, 16.316], [3.952, 9.093, 5.948], [10.019, 0.13, 9.841], [4.401, 7.62, 5.412], [2.312, 8.982, 5.99], [0.42, 6.954, 7.126], [4.261, 7.499, 11.182], [8.428, 6.353, 7.625], [4.309, 3.501, 9.884], [5.656, 6.439, 7.435], [1.961, 8.519, 10.525], [4.059, 3.789, 8.288], [3.892, 0.114, 13.684], [3.14, 2.748, 10.753], [7.175, 3.238, 9.534], [4.502, 2.638, 5.896], [7.608, 0.792, 7.828], [0.862, 3.185, 7.824], [8.03, 2.126, 8.699], [8.145, 7.494, 10.847], [5.173, 6.712, 14.351], [1.034, 5.023, 10.205], [9.959, 5.845, 7.865], [2.048, 3.235, 6.724], [9.626, 8.075, 10.444], [10.395, 0.1, 8.261], [7.12, 7.062, 9.666], [1.39, 3.783, 9.251], [3.802, 5.15, 6.092], [4.272, 9.771, 9.9], [7.098, 9.892, 14.07], [8.996, 0.065, 7.398], [0.511, 9.647, 12.108], [3.601, 6.019, 11.277], [0.916, 9.347, 8.0], [8.94, 3.142, 14.554], [5.716, 2.668, 9.966], [7.444, 8.654, 11.738], [6.688, 1.162, 6.512], [2.306, 5.982, 10.285], [2.917, 7.122, 7.608], [8.37, 6.162, 11.81], [1.708, 1.262, 19.399], [1.525, 4.156, 18.931], [7.683, 6.595, 14.719], [6.976, 0.622, 23.563], [6.326, 4.949, 14.861], [6.86, 8.718, 19.61], [8.906, 6.398, 21.923], [1.44, 7.448, 14.599], [4.603, 9.623, 14.779], [10.17, 4.358, 21.181], [0.482, 6.948, 12.274], [6.032, 10.325, 18.677], [0.936, 5.356, 17.288], [5.786, 5.91, 16.727], [4.513, 4.267, 17.311], [7.822, 3.214, 17.68], [0.436, 2.759, 20.108], [5.503, 6.198, 22.432], [9.457, 7.921, 19.854], [5.846, 2.617, 20.502], [4.34, 4.444, 15.126], [3.816, 9.79, 22.391], [3.101, 1.184, 17.9], [10.535, 6.249, 20.625], [7.842, 7.976, 21.216], [4.337, 5.784, 18.954], [7.779, 7.385, 17.459], [9.13, 4.259, 13.293], [6.888, 5.2, 23.406], [4.917, 0.789, 17.062], [0.608, 7.899, 21.687], [5.736, 10.241, 22.372], [3.336, 7.481, 18.116], [6.861, 9.782, 16.714], [7.65, 3.065, 21.473], [6.547, 6.41, 20.698], [7.642, 2.295, 14.11], [3.103, 2.84, 16.689], [2.228, 2.861, 21.307], [9.967, 5.857, 18.649], [2.98, 0.933, 21.135], [6.301, 8.269, 22.543], [9.226, 8.534, 13.638], [6.35, 6.618, 18.702], [2.921, 5.61, 17.0], [6.621, 0.654, 20.755], [4.862, 4.485, 21.409], [10.036, 6.532, 16.165], [3.749, 6.93, 22.934], [3.164, 4.467, 20.363], [1.285, 7.415, 17.785], [9.64, 7.891, 17.784], [8.784, 9.656, 21.834], [10.128, 1.19, 21.278], [3.451, 8.183, 19.943], [9.14, 2.785, 23.512], [9.832, 10.028, 18.724], [2.076, 6.024, 20.9], [4.696, 1.676, 21.959], [9.965, 0.765, 17.203], [4.23, 3.069, 19.093], [8.418, 1.314, 22.393], [1.342, 1.091, 16.609], [10.403, 9.69, 20.697], [8.542, 4.441, 22.608], [8.222, 1.441, 16.517], [4.25, 0.424, 19.558], [6.763, 1.84, 18.722], [2.699, 8.057, 21.69], [1.694, 9.988, 21.439], [1.793, 2.601, 15.08], [3.166, 6.025, 14.734], [2.462, 0.475, 14.417], [8.488, 4.114, 15.802], [6.32, 1.108, 15.334], [6.554, 4.57, 12.924], [6.142, 3.241, 16.342], [1.894, 9.18, 15.7], [9.825, 6.588, 14.095], [3.153, 5.746, 12.788], [9.713, 2.543, 18.403], [2.723, 9.63, 17.539], [6.064, 8.085, 15.66], [5.202, 8.24, 17.834], [8.844, 0.379, 12.231], [1.296, 4.611, 15.321]]}, "run_times": ["melt and quench of 2 cells with the learned potential PET-MAD, 64 runs (158 atoms): 2,570 to 5,644 s each on 4 vCPUs (AMD EPYC, Intel Xeon).", "r²SCAN relaxation, 128 runs (158 atoms): 248 to 4,506 s each on 16 vCPUs (AMD EPYC, Intel Xeon).", "HSE06 single point, 4 runs (158 atoms): 393 to 903 s each on 16 vCPUs (AMD EPYC, Intel Xeon)."]}